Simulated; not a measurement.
{"defect": "a dangling bond on Ga, backed by two As and one O", "passivant": "OH", "place": "0.7 Å into the GaAs from interface 1, the upper cation-terminated (001) face of GaAs under Al₂O₃", "stack": "Al₂O₃ on Ga-terminated GaAs(001)", "series": ["one dangling bond's passivants (at H115, a dangling bond on Ga, backed by two As and one O) in a stack of Al₂O₃ on Ga-terminated GaAs(001), by the passivant", "OH on the dangling bonds in a stack of Al₂O₃ on Ga-terminated GaAs(001)"], "model": "The clean cell has 257 atoms and is 11.3 × 11.3 Å in the plane. It repeats 18 Å of GaAs and 13 Å of amorphous Al₂O₃, with no vacuum. The cell is a periodic stack of 18 Å of GaAs(001), at its own r²SCAN lattice in the plane, and 13 Å of amorphous Al₂O₃, of about 3.2 g/cm³. The channel's two faces have 31 Ga–O and 2 Ga–H bonds. The film has just enough oxygen to close every shell. The learned potentials NEP89 and PET-MAD melted the film and cooled it over about 140 ps, with restraints that kept the faces' chosen bonds, the layers and a small dipole, and kept it from crystallising. It was chosen from several such quenches for a clean gap and a weak field in the channel, in r²SCAN. r²SCAN made and undid 24 defects in it, to let it settle, and relaxed its atoms and its period. A real interface has many local structures, and this is only one model.", "method": "Plane-wave PAW DFT in our DFT code, with waves that fade out about a cutoff of 510 eV and end at 561, the one k-point (¼, ¼, ¼) and 0.01 eV of Gaussian smearing. The meta-GGA r²SCAN and the screened hybrid HSE06 each relaxed all the atoms, at a fixed lattice. The learned potential PET-MAD, which knows no charge, relaxed 12 starts of the bare defect and 54 with the passivant, and proposed their forms. Rough neutral single points, and then the relaxed states' orbitals, suggested which charges could be stable with the Fermi level between about -1.6 and 2.7 eV on HSE06's scale below. No charge past ±4 was tried, nor past ±2 in a cell that differs from the clean one only by an O atom or an added H. r²SCAN relaxed the likeliest forms, and any that were built by rule, with the charge +1, 0 or −1 when bare and 0 with the passivant. In each charge that the passivated one held, it also relaxed any new form among the lowest two that another learned potential found from those forms and 32 or more distortions. For the passivated defect that search had two rounds, whose starts and forms are counted together, repeats included. The second had more and other distortions, and handed up to twice as many forms to r²SCAN. HSE06 relaxed the lowest of them, and further starts. Each charge's lowest state was then solved again with a free spin and a search for lower electronic states. A charge counts only if it stays at the defect, and its periodic images are removed by this study's own solution of Komsa and Pasquarello's model for layered dielectrics. The single points are only of the charges that HSE06 holds. So small a cell can't show a shallow level. A layer's band edges are calculated apart, in the same functional on a k-mesh, and lined up by the potential at its inner atoms. They are the bulk material's, and lack a thin layer's confinement, though a monolayer's are those of the lone sheet. A crystal's have r²SCAN's shift from spin–orbit coupling, which nothing else has, and a glass's lie in the tails of its bands. No energy has vibrations or temperature.", "known_errors": "Against 10 measured activation energies of H₂'s reaction with dangling bonds and of the H's loss, with zero-point terms, HSE06 was 0.35 eV off on average (16% of their size). That missed our marks, but beat predicting no change between like cases. The others' mean misses were: HISS 0.36 eV (17%), r²SCAN 0.39 eV (18%). At the Si and Ge of a channel, its barriers counted from H₂ in the gas were on average 0.33 eV too low (21%), and its energies to free an H atom 0.48 eV too high (18%). Some of the measured barriers count from H₂ dissolved in the oxide, which could move that first error by 0.1 eV (6%) either way. Those are all in Si, SiGe, SiC or SiO₂, and no other material's, passivant's or step's energy was checked. r²SCAN's anharmonic X–H stretches were on average 2.6% from 12 measured ones, some of them on free surfaces. That failed our check, as it did no better between like cases than predicting no change. Against 10 measured levels of dangling bonds at Si and SiC under SiO₂, HSE06 was 0.58 eV off on average (28% of the gap). That failed our check, as it did no better between like cases than predicting no change. On Si its +1/0 levels were on average 0.31 eV too low (28%), and its 0/−1 levels 0.13 eV too high (12%). On SiC those of a C adatom over a second-layer C, which may not be the measured centre, were 2.01 eV too high (62%). Against 46 measured levels of main-group defects in bulk crystals, placed in the middle of such stacks' channels, HSE06 gave a value for 43, and was 0.13 eV off on average (7% of the gap). That missed our marks, but beat predicting no change between like cases. Against 24 measured levels of transition metals placed likewise, HSE06 was 0.18 eV off on average (13% of the gap). That passed our check. Against 9 measured levels in insulators, which are less surely assigned, HSE06 gave a value for 7, and was 0.54 eV off on average (8% of the insulator's calculated gap), mostly too low. That missed our marks, but beat predicting no change between like cases. Against 36 measured valence offsets at insulators, HSE06 was 0.73 eV off on average (36% of their size), mostly too low. That missed our marks, but beat predicting no change between like cases. HSE06's isotropic hyperfine couplings were a median of 22% from 9 measured ones. That missed our marks, but beat predicting no change between like cases. This stack's HSE06 barrier for holes from GaAs into amorphous Al₂O₃, as a mean over its interfaces, is 0.04 eV (1%) under the median of 3 laboratories' measurements, which span 0.7 eV. This stack's HSE06 barrier for electrons from the valence edge of GaAs into amorphous Al₂O₃, as a mean over its interfaces, is 0.83 eV (24%) under the median of 2 laboratories' measurements. A 4×4 k-mesh moved r²SCAN's formation energies of seven defects by up to 0.03 eV (about 1%) in a stack on Si that is 12 Å wide, and a Si vacancy's by 0.18 eV (about 5%) in one of 11 Å. The search for forms had one round unless the method says two, and it can miss a lower one, above all in a glass. After one round, a harder search put some charge over 0.1 eV lower in r²SCAN in 18 of 70 random defects, by 0.55 eV on average (19% of those formation energies) and up to 1.3. After two, a third round did so in 8 of 50 others, by 0.47 eV on average (23% of those formation energies) and up to 1.0. A state with fewer than two unpaired electrons had our DFT code's light search for lower electronic states, and its standard one lowered none of 180 such states. In 139 defects, VASP's r²SCAN levels on the same structures differed by 0.02 eV on average (0.8% of the first layer's HSE06 gap). In 73 cases drawn at random, a wider search from another seed found a passivated form over 0.1 eV lower in r²SCAN for 21, by up to 3.44 eV (74% of its binding energy). In 69 cases, VASP's r²SCAN binding energy on the same structures differed by 0.03 eV on average (0.5%).", "notes": ["The stack was built round an H atom at this site, so a larger passivant may have less room than one that was there as the insulator grew.", "In each charge the search preferred forms in which the passivant stays as a cap on that atom. One with other bonds can be lower.", "In HSE06 the passivant isn't only a cap, as it also bonds to other atoms: in charge 0, Al181. Such a charge's energies aren't those of one bond.", "Bare: In charge +1 the atoms ended in different forms in HSE06 and r²SCAN, so part of their difference is one of structure.", "With the passivant: In charge 0 the atoms ended in different forms in HSE06 and r²SCAN, so part of their difference is one of structure.", "With the passivant: No other charge was run, as no form had an orbital at the defect that could take one in that range. This cell can't show a shallow level.", "With the passivant: The defect may have further levels in its own layer's wider gap, since a charge whose orbital lies in the bands of GaAs can't be kept on it here.", "With the passivant: In charge 0 it lies 0.4 Å into the amorphous Al₂O₃ from interface 1, the upper cation-terminated (001) face of GaAs under Al₂O₃."], "conventions": "Edges, levels and orbitals count from each functional's own valence edge of GaAs, where that layer comes nearest to the bare defect. A built-in field makes that edge vary with depth, which moves any energy that changes the charge. A binding energy is what it takes to remove the passivant, and a reaction energy is negative where passivation gives energy off. An energy at an edge or at mid-gap has the Fermi level there in GaAs, and each defect in its lowest held charge. Atoms keep their numbers in the clean stack, added ones follow those, and z runs across the layers. Each near atom is at its periodic image nearest the defect, so a bond may cross the cell's edge. An IAO charge is an atom's charge in our DFT code's intrinsic atomic orbitals.", "band_edges_eV": {"HSE06": {"GaAs": {"valence": 0.0, "conduction": 1.25}, "amorphous Al₂O₃": {"valence": -2.76, "conduction": 2.68}}, "HISS": {"GaAs": {"valence": 0.0, "conduction": 1.62}, "amorphous Al₂O₃": {"valence": -3.26, "conduction": 3.24}}, "TASK": {"GaAs": {"valence": 0.0, "conduction": 1.56}, "amorphous Al₂O₃": {"valence": -2.34, "conduction": 3.78}}, "r²SCAN": {"GaAs": {"valence": 0.0, "conduction": 0.85}, "amorphous Al₂O₃": {"valence": -2.14, "conduction": 2.24}}, "G₀W₀ from HSE06, in the bulk crystal, on HSE06's scale, with no like correction to the defect's levels": {"known_error": "G₀W₀'s edges aren't shown to be better than the hybrids'. It has no vertex terms or vibrations, its gap of Si is 1.41 eV, or 26% over the 1.12 measured at room temperature, and a start from r²SCAN made seven crystals' gaps 6 to 15% narrower.", "GaAs": {"valence": -0.58, "conduction": 0.91}}}, "binding_energy_eV": {"against a free OH radical": {"with both in charge 0": {"HSE06": 4.72, "HISS": 4.94, "r²SCAN": 4.86}, "at the valence edge": {"HSE06": 3.57, "HISS": 3.54, "r²SCAN": 4.09}, "at mid-gap": {"HSE06": 4.19, "HISS": 4.35, "r²SCAN": 4.51}, "at the conduction edge": {"HSE06": 4.58, "HISS": 4.58, "r²SCAN": 4.86}}}, "reaction_energy_at_mid-gap_eV": {"exchanging atoms with O₂ molecules and H₂ molecules": {"HSE06": -3.8, "HISS": -4.12, "r²SCAN": -4.06}, "from H₂O, giving off 1/2 H₂": {"HSE06": -1.19, "HISS": -1.36, "r²SCAN": -1.58}}, "effect on the gap of GaAs": {"bare, it has a deep level in the gap; with the passivant, it is neutral across the gap": ["HSE06", "HISS", "r²SCAN"]}, "lowest_held_charges_as_the_Fermi_level_rises_through_that_gap": {"bare": {"HSE06": ["+1", "−1"], "HISS": ["+1", "−1"], "TASK": ["+1", "0", "−1"], "r²SCAN": ["+1", "0"]}, "passivated": {"HSE06": ["0"], "HISS": ["0"], "r²SCAN": ["0"]}}, "charge_transition_levels_eV": {"bare": {"+1/0, which are never the lowest together in HSE06": {"HSE06": 1.15, "HISS": 1.4, "TASK": 1.02, "r²SCAN": 0.78}, "+1/−1": {"HSE06": 1.13, "HISS": 1.33, "TASK": 1.1, "r²SCAN": 0.85}, "0/−1, which are never the lowest together in HSE06": {"HSE06": 1.12, "HISS": 1.26, "TASK": 1.19, "r²SCAN": 0.92}}, "passivated": "No deep level was found."}, "agreement_of_the_functionals": {"spread_of_the_binding_energy_at_mid-gap": "0.32 eV, or 8% of HSE06's binding energy", "all_give_the_reaction_with_the_elements_one_sign": true, "all_give_one_effect_on_the_gap": true}, "bare_at_mid-gap_in_HSE06": [{"charge": "+1", "net_spin_moment_mu_B": 0, "atoms": [{"atom": "Ga103", "bonds_angstrom": {"O106": 1.853, "As92": 2.348, "As93": 2.398}, "bond_angles_degrees": [110.6, 118.6, 124.0], "iao_charge": 0.59, "iao_charge_in_the_clean_stack": 0.43}, {"atom": "O110", "bonds_angstrom": {"Al181": 1.739, "Ga98": 1.808}, "bond_angles_degrees": [151.2], "iao_charge": -0.88, "iao_charge_in_the_clean_stack": -0.82}, {"atom": "Al192", "bonds_angstrom": {"O189": 1.794, "O168": 1.856, "O135": 1.871, "O111": 1.881, "O255": 1.959}, "iao_charge": 1.31, "iao_charge_in_the_clean_stack": 1.28}], "broken_bonds_angstrom": {"O110–Al192": 3.1}, "largest_move_of_a_host_atom_angstrom": {"within 5 Å": 0.83, "beyond": 0.28}, "included_correction_for_periodic_images_eV": 0.04}], "passivated_in_HSE06": [{"charge": "0", "net_spin_moment_mu_B": 0, "atoms": [{"atom": "O258", "bonds_angstrom": {"H259": 1.026, "Al181": 1.827, "Ga103": 1.942}, "bond_angles_degrees": [94.8, 106.5, 149.9], "iao_charge": -0.76}, {"atom": "H259", "bonds_angstrom": {"O258": 1.026}, "iao_charge": 0.37}, {"atom": "Ga103", "bonds_angstrom": {"O106": 1.915, "O258": 1.942, "As92": 2.419, "As93": 2.451}, "bond_angles_degrees": [100.1, 101.4, 108.8, 111.8, 112.2, 122.7], "iao_charge": 0.66, "iao_charge_in_the_clean_stack": 0.43}, {"atom": "Al181", "bonds_angstrom": {"O110": 1.771, "O255": 1.783, "O233": 1.821, "O258": 1.827}, "bond_angles_degrees": [87.0, 96.9, 101.3, 111.1, 116.2, 137.5], "iao_charge": 1.37, "iao_charge_in_the_clean_stack": 1.32}, {"atom": "O211", "bonds_angstrom": {"Al150": 1.733, "Al137": 1.792}, "bond_angles_degrees": [110.6], "iao_charge": -0.92, "iao_charge_in_the_clean_stack": -0.89}, {"atom": "O242", "bonds_angstrom": {"Al147": 1.754, "Al200": 1.776}, "bond_angles_degrees": [128.2], "iao_charge": -0.91, "iao_charge_in_the_clean_stack": -0.87}], "new_bonds_angstrom": {"Ga103–O258": 1.94, "Al181–O258": 1.83, "O258–H259": 1.03}, "broken_bonds_angstrom": {"Al181–O211": 2.76, "Al181–O242": 2.81}, "largest_move_of_a_host_atom_angstrom": {"within 5 Å": 0.48, "beyond": 0.23}, "included_correction_for_periodic_images_eV": -0.01, "near_atoms_angstrom": {"O258": [-0.45, -0.36, 0.28], "H259": [0.41, -0.61, 0.77], "Ga103": [0.04, 0.97, -1.05], "Al181": [-1.56, -0.92, 1.62], "O242": [1.24, -1.07, 1.89], "O106": [1.09, 2.33, -0.21], "O211": [-0.5, 1.54, 2.29], "As93": [1.38, -0.41, -2.56], "Al137": [0.37, 2.85, 1.44], "Al147": [1.86, 0.39, 2.64], "O110": [-3.05, -0.95, 0.67], "O105": [1.5, -3.08, -0.34], "Al200": [2.15, -2.46, 1.27], "O114": [3.33, -1.22, 0.16], "As92": [-1.6, 2.3, -2.24], "O179": [1.95, 2.09, 2.17], "Ga102": [2.71, -1.98, -1.36], "O233": [-1.2, -2.56, 2.33], "O112": [-1.27, 3.59, 0.49], "O255": [-2.52, -0.18, 2.93], "Al150": [-2.07, 2.08, 2.8], "Ga104": [2.63, 3.2, -0.85]}}], "hydrogen's_vibrations_in_r²SCAN": {"charge": "0", "stretches_with_only_that_bond's_atoms_moving_per_cm": [{"bond": "O258–H259", "length_angstrom": 0.971, "with_H": {"harmonic": 3612, "anharmonic_fundamental": 3390}, "with_D": {"harmonic": 2630, "anharmonic_fundamental": 2512}}]}, "higher_forms_with_the_passivant": {"charge 0": {"r²SCAN": [{"eV_higher": 0.04, "net_spin_moment_mu_B": 0, "new_bonds_angstrom": {"Ga103–O258": 1.94, "Al181–O258": 1.88, "O258–H259": 0.99}, "broken_bonds_angstrom": {"Al181–O242": 2.59}}, {"eV_higher": 0.07, "net_spin_moment_mu_B": 0, "new_bonds_angstrom": {"Ga103–O258": 1.93, "Al181–O258": 1.91, "O258–H259": 0.97}}]}}, "run_times": ["r²SCAN relaxation in our DFT code, 12 runs (256 to 257 atoms): 99 to 573 s each on 16 vCPUs (AMD EPYC, Intel Xeon).", "search of the defect's forms with the learned potential PET-MAD, 3 runs (256 to 258 atoms): 259 to 377 s each on 16 vCPUs (AMD EPYC, Intel Xeon).", "r²SCAN single point with a search for lower states in our DFT code, 4 runs (256 to 257 atoms): 109 to 255 s each on 32 vCPUs (AMD EPYC).", "r²SCAN rough single points on the proposed forms in our DFT code, 5 runs (256 to 258 atoms): 107 to 241 s each on 16 vCPUs (AMD EPYC, Intel Xeon 6975P-C).", "HSE06 relaxation in our DFT code, 2 runs (256 to 257 atoms): 25 to 29 s each on one H200.", "HSE06 single point with a search for lower states in our DFT code, 3 runs (256 to 257 atoms): 46 to 70 s each on one H200.", "HSE06 relaxation in our DFT code, 4 runs (256 to 258 atoms): 19 to 32 s each on one H100.", "HSE06 single point with a search for lower states in our DFT code, 2 runs (256 to 258 atoms): 51 s each on one H100.", "HISS single point with a search for lower states in our DFT code, 4 runs (256 to 257 atoms): 70 to 120 s each on one H200.", "TASK single point with a search for lower states in our DFT code, 4 runs (256 to 257 atoms): 106 to 202 s each on 32 vCPUs (AMD EPYC).", "r²SCAN relaxation in our DFT code, 6 runs (258 atoms): 13 to 19 s each on one H100.", "relaxations with a learned potential, and not DFT, 2 runs (258 atoms): 7 to 8 s each on one shared H100.", "r²SCAN single point with a search for lower states in our DFT code (258 atoms): 15 s on one H100.", "HISS single point with a search for lower states in our DFT code (258 atoms): 70 s on one H100.", "r²SCAN displacements of hydrogen in our DFT code (258 atoms): 646 s on 16 vCPUs (Intel Xeon 6975P-C)."]}